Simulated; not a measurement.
{"material": "amorphous Zr₁O₁.₄₅N₀.₃₆ on GaN", "family": "amorphous insulators on GaN and silicon carbide", "design": {"channel": "GaN", "host": "Zr", "guest": "Zr", "share": 0.4, "nitrogen": 0.2}, "what": "one periodic stack of amorphous Zr₁O₁.₄₅N₀.₃₆ and GaN(0001), with two interfaces", "formula": "Ga120Zr38H18N136O61", "method": "Quenched from the melt with the learned potential PET-MAD, and partly relaxed in r²SCAN with the channel's inner planes held. The barriers use this stack's line-up, HSE06 edges for the channel, and dielectric-dependent PBE0 edges for the vibrating glass. The channel is two mirrored halves, whose backs are capped with hydrogen and face each other across a gap.", "check_against_measurements": {"summary": "Barriers for holes were compared with 18 photoemission values from three groups, mostly of simple oxides on GaN. A change of insulator within one group's values was 0.63 eV off, against 1.03 eV for predicting no change, but among the metal oxides alone it was hardly better than predicting no change. Barriers for electrons failed the same check (1.6 eV off, no better than no change), and oxynitrides, the interface's own dipole and the other properties are unchecked.", "properties": {"barrier for holes": {"bar": "missed, with an error in a change of 0.63 eV, where 0.5 was allowed and predicting no change gives 1.03", "least_change_taken_as_resolved": "0.65 eV"}}, "failed": {"barrier for electrons": "an error in a change of 1.63 eV, against a bar of 0.50 and 1.60 for predicting no change"}}, "known_limit": "Against 12 measured cases on GaN and SiC, ten of this method's conduction edges were within about 0.8 eV, as often high as low. MgO's was about 3 eV too low, and that of an oxide of Al and Ti 1.5 eV too high. So a change in the barrier for electrons between insulators was no better than predicting none.", "caveats": ["By our own rule, a cell is partly crystallised if its cations' strongest Bragg peak is over half a perfect crystal's. Glassy ones have 0.15 to 0.4 of it, and some lie between.", "The hybrid's gaps of these glasses can miss those of real films by about 2 eV either way. Silica's is 9.9 eV against a measured 8.9 (Afanas'ev and Stesmans, 2000), and MgO's barriers on GaN are 2.3 eV for holes and 0.1 for electrons, against a measured 1.2 and 2.8 (Supardan and colleagues, 2019)."], "against_photoemission": "This very pair wasn't compared. In the check's ZrO₂ on GaN, the insulator's conduction edge over the channel's valence edge is 0.32 eV below one group's measured value, and the barrier for holes is 0.75 eV above one group's measured value. Nitrogen moves the valence edge, and this design may miss by another amount.", "quench_ps": 13.8, "partly_crystallised": false, "strongest_bragg_peak_of_the_cations": 0.233, "barriers_ev": {"electrons": 0.86, "holes": 0.124}, "r2scan_gap_at_one_k_point_ev": 1.504, "largest_force_left_ev_angstrom": 0.067, "structure_from_learned_potential": {"lattice_angstrom": [[9.567, 5.524, 0.0], [-9.567, 5.524, 0.0], [0.0, 0.0, 44.783]], "sites_fractional": [["Ga", 0.006, 0.5051, 0.6273], ["Ga", 0.1698, 0.8359, 0.6253], ["Ga", 0.9983, 0.9951, 0.6272], ["Ga", 0.166, 0.334, 0.6247], ["Ga", 0.3352, 0.6667, 0.6246], ["Ga", 0.3284, 0.1662, 0.6308], ["Ga", 0.4969, 0.4992, 0.6269], ["Ga", 0.6667, 0.8318, 0.6264], ["Ga", 0.5005, 0.9988, 0.6259], ["Ga", 0.6649, 0.3297, 0.6257], ["Ga", 0.8318, 0.6654, 0.6282], ["Ga", 0.8369, 0.1696, 0.6264], ["N", 0.1694, 0.6695, 0.6117], ["N", 0.3353, 0.0051, 0.6129], ["N", 0.1633, 0.1641, 0.6129], ["N", 0.3342, 0.4998, 0.6115], ["N", 0.5019, 0.8333, 0.6116], ["N", 0.4965, 0.3309, 0.6137], ["N", 0.6658, 0.6633, 0.6124], ["N", 0.8339, 0.9996, 0.6129], ["N", 0.6677, 0.1666, 0.6116], ["N", 0.8346, 0.4996, 0.6141], ["N", 0.9985, 0.8284, 0.6124], ["N", 0.0018, 0.338, 0.6115], ["Ga", 0.1667, 0.6668, 0.5682], ["Ga", 0.334, 0.0017, 0.569], ["Ga", 0.1665, 0.1658, 0.569], ["Ga", 0.3338, 0.5, 0.568], ["Ga", 0.5007, 0.8337, 0.5682], ["Ga", 0.4987, 0.3323, 0.5693], ["Ga", 0.6667, 0.6659, 0.5688], ["Ga", 0.8337, 0.0001, 0.5689], ["Ga", 0.667, 0.1667, 0.5683], ["Ga", 0.8339, 0.5003, 0.5692], ["Ga", 0.9994, 0.8324, 0.5687], ["Ga", 0.0001, 0.3341, 0.5683], ["N", 0.0, 0.5, 0.5542], ["N", 0.1667, 0.8333, 0.5542], ["N", 0.0, 0.0, 0.5542], ["N", 0.1667, 0.3333, 0.5542], ["N", 0.3333, 0.6667, 0.5542], ["N", 0.3333, 0.1667, 0.5542], ["N", 0.5, 0.5, 0.5542], ["N", 0.6667, 0.8333, 0.5542], ["N", 0.5, 0.0, 0.5542], ["N", 0.6667, 0.3333, 0.5542], ["N", 0.8333, 0.6667, 0.5542], ["N", 0.8333, 0.1667, 0.5542], ["Ga", 0.0, 0.5, 0.5105], ["Ga", 0.1667, 0.8333, 0.5105], ["Ga", 0.0, 0.0, 0.5105], ["Ga", 0.1667, 0.3333, 0.5105], ["Ga", 0.3333, 0.6667, 0.5105], ["Ga", 0.3333, 0.1667, 0.5105], ["Ga", 0.5, 0.5, 0.5105], ["Ga", 0.6667, 0.8333, 0.5105], ["Ga", 0.5, 0.0, 0.5105], ["Ga", 0.6667, 0.3333, 0.5105], ["Ga", 0.8333, 0.6667, 0.5105], ["Ga", 0.8333, 0.1667, 0.5105], ["N", 0.1667, 0.6667, 0.4962], ["N", 0.3333, 1.0, 0.4962], ["N", 0.1667, 0.1667, 0.4962], ["N", 0.3333, 0.5, 0.4962], ["N", 0.5, 0.8333, 0.4962], ["N", 0.5, 0.3333, 0.4962], ["N", 0.6667, 0.6667, 0.4962], ["N", 0.8333, 1.0, 0.4962], ["N", 0.6667, 0.1667, 0.4962], ["N", 0.8333, 0.5, 0.4962], ["N", 0.0, 0.8333, 0.4962], ["N", 1.0, 0.3333, 0.4962], ["Ga", 0.1667, 0.6667, 0.4525], ["Ga", 0.3333, 1.0, 0.4525], ["Ga", 0.1667, 0.1667, 0.4525], ["Ga", 0.3333, 0.5, 0.4525], ["Ga", 0.5, 0.8333, 0.4525], ["Ga", 0.5, 0.3333, 0.4525], ["Ga", 0.6667, 0.6667, 0.4525], ["Ga", 0.8333, 1.0, 0.4525], ["Ga", 0.6667, 0.1667, 0.4525], ["Ga", 0.8333, 0.5, 0.4525], ["Ga", 0.0, 0.8333, 0.4525], ["Ga", 1.0, 0.3333, 0.4525], ["N", 0.0, 0.5, 0.4382], ["N", 0.1667, 0.8333, 0.4382], ["N", 0.0, 0.0, 0.4382], ["N", 0.1667, 0.3333, 0.4382], ["N", 0.3333, 0.6667, 0.4382], ["N", 0.3333, 0.1667, 0.4382], ["N", 0.5, 0.5, 0.4382], ["N", 0.6667, 0.8333, 0.4382], ["N", 0.5, 0.0, 0.4382], ["N", 0.6667, 0.3333, 0.4382], ["N", 0.8333, 0.6667, 0.4382], ["N", 0.8333, 0.1667, 0.4382], ["Ga", 0.0, 0.5, 0.3945], ["Ga", 0.1667, 0.8333, 0.3945], ["Ga", 0.0, 0.0, 0.3945], ["Ga", 0.1667, 0.3333, 0.3945], ["Ga", 0.3333, 0.6667, 0.3945], ["Ga", 0.3333, 0.1667, 0.3945], ["Ga", 0.5, 0.5, 0.3945], ["Ga", 0.6667, 0.8333, 0.3945], ["Ga", 0.5, 0.0, 0.3945], ["Ga", 0.6667, 0.3333, 0.3945], ["Ga", 0.8333, 0.6667, 0.3945], ["Ga", 0.8333, 0.1667, 0.3945], ["N", 0.1667, 0.6667, 0.3802], ["N", 0.3333, 1.0, 0.3802], ["N", 0.1667, 0.1667, 0.3802], ["N", 0.3333, 0.5, 0.3802], ["N", 0.5, 0.8333, 0.3802], ["N", 0.5, 0.3333, 0.3802], ["N", 0.6667, 0.6667, 0.3802], ["N", 0.8333, 1.0, 0.3802], ["N", 0.6667, 0.1667, 0.3802], ["N", 0.8333, 0.5, 0.3802], ["N", 0.0, 0.8333, 0.3802], ["N", 1.0, 0.3333, 0.3802], ["H", 0.3333, 1.0, 0.3575], ["H", 0.1667, 0.1667, 0.3575], ["H", 0.3333, 0.5, 0.3575], ["H", 0.5, 0.8333, 0.3575], ["H", 0.6667, 0.6667, 0.3575], ["H", 0.6667, 0.1667, 0.3575], ["H", 0.8333, 0.5, 0.3575], ["H", 0.0, 0.8333, 0.3575], ["H", 1.0, 0.3333, 0.3575], ["Ga", 0.0033, 0.5034, 0.0001], ["Ga", 0.1755, 0.844, 0.0012], ["Ga", 0.0045, 0.0032, 0.9998], ["Ga", 0.1711, 0.3406, 0.9966], ["Ga", 0.3347, 0.6728, 0.9997], ["Ga", 0.3333, 0.1733, 0.0005], ["Ga", 0.5026, 0.5074, 0.001], ["Ga", 0.6667, 0.8415, 0.0012], ["Ga", 0.5029, 0.0094, 0.9996], ["Ga", 0.6669, 0.3363, 0.0088], ["Ga", 0.8356, 0.6744, 0.0012], ["Ga", 0.8411, 0.1723, 0.9994], ["N", 0.1663, 0.6716, 0.0141], ["N", 0.3387, 0.0094, 0.0157], ["N", 0.1657, 0.1726, 0.0142], ["N", 0.3346, 0.5049, 0.0139], ["N", 0.4995, 0.8404, 0.0144], ["N", 0.5025, 0.3404, 0.0156], ["N", 0.6693, 0.6743, 0.0148], ["N", 0.8375, 0.0052, 0.0138], ["N", 0.675, 0.1726, 0.0149], ["N", 0.8356, 0.5057, 0.014], ["N", 0.004, 0.838, 0.0146], ["N", 0.0045, 0.3382, 0.014], ["Ga", 0.1671, 0.6675, 0.0579], ["Ga", 0.3342, 0.0012, 0.0584], ["Ga", 0.1661, 0.1678, 0.0575], ["Ga", 0.3323, 0.5, 0.0575], ["Ga", 0.4994, 0.8337, 0.0579], ["Ga", 0.4981, 0.3338, 0.0594], ["Ga", 0.6667, 0.6676, 0.0583], ["Ga", 0.8344, 0.0007, 0.0578], ["Ga", 0.6677, 0.165, 0.059], ["Ga", 0.8359, 0.5025, 0.0589], ["Ga", 0.0013, 0.8349, 0.0582], ["Ga", 0.0013, 0.3336, 0.0575], ["N", 0.0, 0.5, 0.0723], ["N", 0.1667, 0.8333, 0.0723], ["N", 0.0, 0.0, 0.0723], ["N", 0.1667, 0.3333, 0.0723], ["N", 0.3333, 0.6667, 0.0723], ["N", 0.3333, 0.1667, 0.0723], ["N", 0.5, 0.5, 0.0723], ["N", 0.6667, 0.8333, 0.0723], ["N", 0.5, 0.0, 0.0723], ["N", 0.6667, 0.3333, 0.0723], ["N", 0.8333, 0.6667, 0.0723], ["N", 0.8333, 0.1667, 0.0723], ["Ga", 0.0, 0.5, 0.116], ["Ga", 0.1667, 0.8333, 0.116], ["Ga", 0.0, 0.0, 0.116], ["Ga", 0.1667, 0.3333, 0.116], ["Ga", 0.3333, 0.6667, 0.116], ["Ga", 0.3333, 0.1667, 0.116], ["Ga", 0.5, 0.5, 0.116], ["Ga", 0.6667, 0.8333, 0.116], ["Ga", 0.5, 0.0, 0.116], ["Ga", 0.6667, 0.3333, 0.116], ["Ga", 0.8333, 0.6667, 0.116], ["Ga", 0.8333, 0.1667, 0.116], ["N", 0.1667, 0.6667, 0.1303], ["N", 0.3333, 1.0, 0.1303], ["N", 0.1667, 0.1667, 0.1303], ["N", 0.3333, 0.5, 0.1303], ["N", 0.5, 0.8333, 0.1303], ["N", 0.5, 0.3333, 0.1303], ["N", 0.6667, 0.6667, 0.1303], ["N", 0.8333, 1.0, 0.1303], ["N", 0.6667, 0.1667, 0.1303], ["N", 0.8333, 0.5, 0.1303], ["N", 0.0, 0.8333, 0.1303], ["N", 1.0, 0.3333, 0.1303], ["Ga", 0.1667, 0.6667, 0.174], ["Ga", 0.3333, 1.0, 0.174], ["Ga", 0.1667, 0.1667, 0.174], ["Ga", 0.3333, 0.5, 0.174], ["Ga", 0.5, 0.8333, 0.174], ["Ga", 0.5, 0.3333, 0.174], ["Ga", 0.6667, 0.6667, 0.174], ["Ga", 0.8333, 1.0, 0.174], ["Ga", 0.6667, 0.1667, 0.174], ["Ga", 0.8333, 0.5, 0.174], ["Ga", 0.0, 0.8333, 0.174], ["Ga", 1.0, 0.3333, 0.174], ["N", 0.0, 0.5, 0.1883], ["N", 0.1667, 0.8333, 0.1883], ["N", 0.0, 0.0, 0.1883], ["N", 0.1667, 0.3333, 0.1883], ["N", 0.3333, 0.6667, 0.1883], ["N", 0.3333, 0.1667, 0.1883], ["N", 0.5, 0.5, 0.1883], ["N", 0.6667, 0.8333, 0.1883], ["N", 0.5, 0.0, 0.1883], ["N", 0.6667, 0.3333, 0.1883], ["N", 0.8333, 0.6667, 0.1883], ["N", 0.8333, 0.1667, 0.1883], ["Ga", 0.0, 0.5, 0.232], ["Ga", 0.1667, 0.8333, 0.232], ["Ga", 0.0, 0.0, 0.232], ["Ga", 0.1667, 0.3333, 0.232], ["Ga", 0.3333, 0.6667, 0.232], ["Ga", 0.3333, 0.1667, 0.232], ["Ga", 0.5, 0.5, 0.232], ["Ga", 0.6667, 0.8333, 0.232], ["Ga", 0.5, 0.0, 0.232], ["Ga", 0.6667, 0.3333, 0.232], ["Ga", 0.8333, 0.6667, 0.232], ["Ga", 0.8333, 0.1667, 0.232], ["N", 0.1667, 0.6667, 0.2463], ["N", 0.3333, 1.0, 0.2463], ["N", 0.1667, 0.1667, 0.2463], ["N", 0.3333, 0.5, 0.2463], ["N", 0.5, 0.8333, 0.2463], ["N", 0.5, 0.3333, 0.2463], ["N", 0.6667, 0.6667, 0.2463], ["N", 0.8333, 1.0, 0.2463], ["N", 0.6667, 0.1667, 0.2463], ["N", 0.8333, 0.5, 0.2463], ["N", 0.0, 0.8333, 0.2463], ["N", 1.0, 0.3333, 0.2463], ["H", 0.3333, 1.0, 0.269], ["H", 0.1667, 0.1667, 0.269], ["H", 0.3333, 0.5, 0.269], ["H", 0.5, 0.8333, 0.269], ["H", 0.6667, 0.6667, 0.269], ["H", 0.6667, 0.1667, 0.269], ["H", 0.8333, 0.5, 0.269], ["H", 0.0, 0.8333, 0.269], ["H", 1.0, 0.3333, 0.269], ["O", 0.9867, 0.3799, 0.903], ["O", 0.3217, 0.4957, 0.9079], ["O", 0.1881, 0.8436, 0.6672], ["Zr", 0.5109, 0.2479, 0.749], ["Zr", 0.4483, 0.6359, 0.8746], ["Zr", 0.3673, 0.0639, 0.935], ["O", 0.7602, 0.0318, 0.7772], ["N", 0.1262, 0.8501, 0.7905], ["Zr", 0.9165, 0.0908, 0.7389], ["O", 0.7122, 0.4061, 0.7286], ["N", 0.1023, 0.7074, 0.8466], ["O", 0.4338, 0.9512, 0.9049], ["Zr", 0.8423, 0.3704, 0.7554], ["Zr", 0.7648, 0.3962, 0.819], ["N", 0.4841, 0.9206, 0.7936], ["O", 0.8062, 0.5629, 0.851], ["O", 0.6541, 0.3197, 0.6688], ["Zr", 0.9541, 0.7439, 0.8198], ["O", 0.9155, 0.3898, 0.8463], ["N", 0.6052, 0.8005, 0.9024], ["O", 0.0295, 0.2238, 0.8451], ["O", 0.7699, 0.4361, 0.9034], ["O", 0.8402, 0.2353, 0.7242], ["N", 0.8878, 0.5582, 0.7882], ["Zr", 0.5932, 0.4074, 0.8783], ["O", 0.8818, 0.7154, 0.7391], ["N", 0.521, 0.0472, 0.9588], ["Zr", 0.0237, 0.1579, 0.9335], ["Zr", 0.01, 0.3514, 0.691], ["Zr", 0.5632, 0.9248, 0.747], ["O", 0.481, 0.4896, 0.6697], ["O", 0.9874, 0.9454, 0.6676], ["O", 0.5759, 0.7363, 0.7711], ["Zr", 0.6698, 0.6966, 0.9349], ["N", 0.1714, 0.35, 0.9539], ["O", 0.8505, 0.1737, 0.9567], ["Zr", 0.9636, 0.5506, 0.8743], ["Zr", 0.5146, 0.0973, 0.8152], ["Zr", 0.2894, 0.3259, 0.6978], ["N", 0.7239, 0.928, 0.7204], ["O", 0.5191, 0.5239, 0.9599], ["O", 0.0058, 0.995, 0.9571], ["Zr", 0.7911, 0.8693, 0.8736], ["O", 0.7941, 0.7665, 0.8002], ["Zr", 0.1641, 0.9873, 0.6952], ["N", 0.6767, 0.2599, 0.7829], ["O", 0.2826, 0.6748, 0.8895], ["O", 0.1672, 0.8281, 0.7229], ["O", 0.5658, 0.5377, 0.904], ["O", 0.0659, 0.6753, 0.9116], ["N", 0.2897, 0.1634, 0.6728], ["O", 0.1907, 0.8829, 0.9602], ["Zr", 0.19, 0.5431, 0.9292], ["O", 0.7765, 0.0001, 0.8385], ["O", 0.3558, 0.9561, 0.8425], ["O", 0.6594, 0.849, 0.9598], ["Zr", 0.6175, 0.8298, 0.8108], ["O", 0.6876, 0.1741, 0.8403], ["O", 0.3432, 0.5192, 0.7216], ["O", 0.2793, 0.1112, 0.737], ["O", 0.4085, 0.7142, 0.8339], ["Zr", 0.6027, 0.9695, 0.9275], ["Zr", 0.6679, 0.1548, 0.6887], ["O", 0.9872, 0.3329, 0.7784], ["Zr", 0.1859, 0.053, 0.7772], ["Zr", 0.1105, 0.1138, 0.8643], ["Zr", 0.2549, 0.8397, 0.8797], ["Zr", 0.8333, 0.3334, 0.9317], ["O", 0.4619, 0.2529, 0.905], ["O", 0.9808, 0.9065, 0.8516], ["O", 0.2875, 0.4095, 0.7882], ["O", 0.0478, 0.5336, 0.6692], ["Zr", 0.4949, 0.6966, 0.697], ["Zr", 0.7006, 0.6413, 0.7644], ["O", 0.5675, 0.4494, 0.7818], ["O", 0.3106, 0.6715, 0.9592], ["O", 0.5616, 0.3161, 0.8367], ["N", 0.85, 0.1984, 0.6678], ["Zr", 0.2149, 0.7091, 0.6941], ["N", 0.4022, 0.7849, 0.7211], ["N", 0.0273, 0.091, 0.7798], ["O", 0.4708, 0.3605, 0.7198], ["O", 0.5515, 0.1001, 0.7305], ["O", 0.0004, 0.9777, 0.7222], ["O", 0.1896, 0.209, 0.9042], ["O", 0.0559, 0.5308, 0.7287], ["O", 0.1987, 0.6371, 0.7777], ["Zr", 0.2811, 0.771, 0.8113], ["O", 0.6645, 0.8029, 0.6672], ["O", 0.8413, 0.6926, 0.9599], ["N", 0.9109, 0.0682, 0.8937], ["O", 0.4366, 0.4513, 0.8539], ["O", 0.2375, 0.1672, 0.8287], ["Zr", 0.1992, 0.4611, 0.7555], ["O", 0.8043, 0.6473, 0.6707], ["Zr", 0.0205, 0.8138, 0.9329], ["Zr", 0.0474, 0.698, 0.7556], ["Zr", 0.4029, 0.3579, 0.8137], ["O", 0.1701, 0.3546, 0.6661], ["O", 0.3994, 0.1711, 0.7894], ["Zr", 0.3684, 0.3594, 0.9307], ["O", 0.5237, 0.0025, 0.6665], ["O", 0.6429, 0.6438, 0.7177], ["O", 0.6348, 0.7229, 0.8472], ["O", 0.7186, 0.156, 0.9051], ["O", 0.1827, 0.9542, 0.9034], ["O", 0.9819, 0.4797, 0.9588], ["O", 0.849, 0.777, 0.9069], ["Zr", 0.8452, 0.1896, 0.8678], ["Zr", 0.6443, 0.4783, 0.6921], ["N", 0.3454, 0.206, 0.96], ["Zr", 0.9268, 0.157, 0.8037], ["Zr", 0.8226, 0.8264, 0.6979], ["N", 0.107, 0.2833, 0.7244], ["O", 0.3446, 0.6735, 0.6662]]}, "structure_after_r2scan": {"lattice_angstrom": [[9.567, 5.524, 0.0], [-9.567, 5.524, 0.0], [0.0, 0.0, 44.783]], "sites_fractional": [["Ga", 0.0053, 0.5007, 0.6272], ["Ga", 0.1689, 0.8319, 0.6252], ["Ga", 0.9966, 0.9903, 0.6275], ["Ga", 0.1643, 0.3298, 0.6245], ["Ga", 0.3348, 0.6638, 0.6246], ["Ga", 0.3261, 0.1614, 0.6307], ["Ga", 0.4956, 0.495, 0.6268], ["Ga", 0.6652, 0.8275, 0.6268], ["Ga", 0.5005, 0.9971, 0.6259], ["Ga", 0.663, 0.3267, 0.6245], ["Ga", 0.8298, 0.6607, 0.6281], ["Ga", 0.834, 0.1669, 0.6265], ["N", 0.1689, 0.666, 0.6116], ["N", 0.3342, 0.0012, 0.6128], ["N", 0.1611, 0.1598, 0.6127], ["N", 0.3328, 0.4965, 0.6115], ["N", 0.5015, 0.8309, 0.6118], ["N", 0.4939, 0.3273, 0.613], ["N", 0.6646, 0.6598, 0.6122], ["N", 0.8326, 0.9963, 0.6133], ["N", 0.6663, 0.1635, 0.6109], ["N", 0.8345, 0.4965, 0.6136], ["N", 0.9975, 0.8244, 0.6123], ["N", 0.0006, 0.3343, 0.6113], ["Ga", 0.1667, 0.6665, 0.5683], ["Ga", 0.334, 0.0014, 0.5691], ["Ga", 0.1662, 0.1652, 0.5691], ["Ga", 0.3337, 0.4996, 0.5682], ["Ga", 0.5008, 0.8336, 0.5685], ["Ga", 0.498, 0.332, 0.5692], ["Ga", 0.6665, 0.6656, 0.5689], ["Ga", 0.8335, 0.9997, 0.5693], ["Ga", 0.6668, 0.1661, 0.5681], ["Ga", 0.8342, 0.5003, 0.5692], ["Ga", 0.9992, 0.8319, 0.5688], ["Ga", 0.9999, 0.3337, 0.5684], ["N", 0.0, 0.5, 0.5542], ["N", 0.1667, 0.8333, 0.5542], ["N", 0.0, 0.0, 0.5542], ["N", 0.1667, 0.3333, 0.5542], ["N", 0.3333, 0.6667, 0.5542], ["N", 0.3333, 0.1667, 0.5542], ["N", 0.5, 0.5, 0.5542], ["N", 0.6667, 0.8333, 0.5542], ["N", 0.5, 0.0, 0.5542], ["N", 0.6667, 0.3333, 0.5542], ["N", 0.8333, 0.6667, 0.5542], ["N", 0.8333, 0.1667, 0.5542], ["Ga", 0.0, 0.5, 0.5105], ["Ga", 0.1667, 0.8333, 0.5105], ["Ga", 0.0, 0.0, 0.5105], ["Ga", 0.1667, 0.3333, 0.5105], ["Ga", 0.3333, 0.6667, 0.5105], ["Ga", 0.3333, 0.1667, 0.5105], ["Ga", 0.5, 0.5, 0.5105], ["Ga", 0.6667, 0.8333, 0.5105], ["Ga", 0.5, 0.0, 0.5105], ["Ga", 0.6667, 0.3333, 0.5105], ["Ga", 0.8333, 0.6667, 0.5105], ["Ga", 0.8333, 0.1667, 0.5105], ["N", 0.1667, 0.6667, 0.4962], ["N", 0.3333, 1.0, 0.4962], ["N", 0.1667, 0.1667, 0.4962], ["N", 0.3333, 0.5, 0.4962], ["N", 0.5, 0.8333, 0.4962], ["N", 0.5, 0.3333, 0.4962], ["N", 0.6667, 0.6667, 0.4962], ["N", 0.8333, 1.0, 0.4962], ["N", 0.6667, 0.1667, 0.4962], ["N", 0.8333, 0.5, 0.4962], ["N", 0.0, 0.8333, 0.4962], ["N", 1.0, 0.3333, 0.4962], ["Ga", 0.1667, 0.6667, 0.4525], ["Ga", 0.3333, 1.0, 0.4525], ["Ga", 0.1667, 0.1667, 0.4525], ["Ga", 0.3333, 0.5, 0.4525], ["Ga", 0.5, 0.8333, 0.4525], ["Ga", 0.5, 0.3333, 0.4525], ["Ga", 0.6667, 0.6667, 0.4525], ["Ga", 0.8333, 1.0, 0.4525], ["Ga", 0.6667, 0.1667, 0.4525], ["Ga", 0.8333, 0.5, 0.4525], ["Ga", 0.0, 0.8333, 0.4525], ["Ga", 1.0, 0.3333, 0.4525], ["N", 0.0, 0.5, 0.4382], ["N", 0.1667, 0.8333, 0.4382], ["N", 0.0, 0.0, 0.4382], ["N", 0.1667, 0.3333, 0.4382], ["N", 0.3333, 0.6667, 0.4382], ["N", 0.3333, 0.1667, 0.4382], ["N", 0.5, 0.5, 0.4382], ["N", 0.6667, 0.8333, 0.4382], ["N", 0.5, 0.0, 0.4382], ["N", 0.6667, 0.3333, 0.4382], ["N", 0.8333, 0.6667, 0.4382], ["N", 0.8333, 0.1667, 0.4382], ["Ga", 0.0, 0.5, 0.3945], ["Ga", 0.1667, 0.8333, 0.3945], ["Ga", 0.0, 0.0, 0.3945], ["Ga", 0.1667, 0.3333, 0.3945], ["Ga", 0.3333, 0.6667, 0.3945], ["Ga", 0.3333, 0.1667, 0.3945], ["Ga", 0.5, 0.5, 0.3945], ["Ga", 0.6667, 0.8333, 0.3945], ["Ga", 0.5, 0.0, 0.3945], ["Ga", 0.6667, 0.3333, 0.3945], ["Ga", 0.8333, 0.6667, 0.3945], ["Ga", 0.8333, 0.1667, 0.3945], ["N", 0.1667, 0.6667, 0.3802], ["N", 0.3333, 1.0, 0.3802], ["N", 0.1667, 0.1667, 0.3802], ["N", 0.3333, 0.5, 0.3802], ["N", 0.5, 0.8333, 0.3802], ["N", 0.5, 0.3333, 0.3802], ["N", 0.6667, 0.6667, 0.3802], ["N", 0.8333, 1.0, 0.3802], ["N", 0.6667, 0.1667, 0.3802], ["N", 0.8333, 0.5, 0.3802], ["N", 0.0, 0.8333, 0.3802], ["N", 1.0, 0.3333, 0.3802], ["H", 0.3333, 1.0, 0.3575], ["H", 0.1667, 0.1667, 0.3575], ["H", 0.3333, 0.5, 0.3575], ["H", 0.5, 0.8333, 0.3575], ["H", 0.6667, 0.6667, 0.3575], ["H", 0.6667, 0.1667, 0.3575], ["H", 0.8333, 0.5, 0.3575], ["H", 0.0, 0.8333, 0.3575], ["H", 1.0, 0.3333, 0.3575], ["Ga", 0.0011, 0.5003, 0.9993], ["Ga", 0.1736, 0.8417, 0.0003], ["Ga", 0.0026, 0.0003, 0.9994], ["Ga", 0.1693, 0.3382, 0.996], ["Ga", 0.3328, 0.6702, 0.9988], ["Ga", 0.3318, 0.1712, 0.9999], ["Ga", 0.5006, 0.5054, 0.0008], ["Ga", 0.6651, 0.8393, 0.0005], ["Ga", 0.5015, 0.0073, 0.9987], ["Ga", 0.6648, 0.3343, 0.0084], ["Ga", 0.8339, 0.6719, 0.0009], ["Ga", 0.84, 0.1702, 0.9992], ["N", 0.1648, 0.6695, 0.0136], ["N", 0.337, 0.0069, 0.0152], ["N", 0.1641, 0.17, 0.0139], ["N", 0.333, 0.5033, 0.0138], ["N", 0.498, 0.8379, 0.014], ["N", 0.5007, 0.3388, 0.0155], ["N", 0.6679, 0.6725, 0.0146], ["N", 0.8359, 0.0027, 0.0137], ["N", 0.6733, 0.1707, 0.0146], ["N", 0.8344, 0.5036, 0.0139], ["N", 0.0029, 0.8359, 0.0144], ["N", 0.0032, 0.3365, 0.014], ["Ga", 0.1669, 0.6674, 0.0574], ["Ga", 0.3339, 0.0009, 0.058], ["Ga", 0.1658, 0.1677, 0.0572], ["Ga", 0.3319, 0.4999, 0.0573], ["Ga", 0.499, 0.8334, 0.0575], ["Ga", 0.4978, 0.3337, 0.0591], ["Ga", 0.6666, 0.6676, 0.058], ["Ga", 0.8342, 0.0004, 0.0576], ["Ga", 0.6676, 0.1647, 0.0587], ["Ga", 0.8358, 0.5024, 0.0586], ["Ga", 0.0012, 0.8347, 0.0579], ["Ga", 0.0013, 0.3335, 0.0573], ["N", 0.0, 0.5, 0.0723], ["N", 0.1667, 0.8333, 0.0723], ["N", 0.0, 0.0, 0.0723], ["N", 0.1667, 0.3333, 0.0723], ["N", 0.3333, 0.6667, 0.0723], ["N", 0.3333, 0.1667, 0.0723], ["N", 0.5, 0.5, 0.0723], ["N", 0.6667, 0.8333, 0.0723], ["N", 0.5, 0.0, 0.0723], ["N", 0.6667, 0.3333, 0.0723], ["N", 0.8333, 0.6667, 0.0723], ["N", 0.8333, 0.1667, 0.0723], ["Ga", 0.0, 0.5, 0.116], ["Ga", 0.1667, 0.8333, 0.116], ["Ga", 0.0, 0.0, 0.116], ["Ga", 0.1667, 0.3333, 0.116], ["Ga", 0.3333, 0.6667, 0.116], ["Ga", 0.3333, 0.1667, 0.116], ["Ga", 0.5, 0.5, 0.116], ["Ga", 0.6667, 0.8333, 0.116], ["Ga", 0.5, 0.0, 0.116], ["Ga", 0.6667, 0.3333, 0.116], ["Ga", 0.8333, 0.6667, 0.116], ["Ga", 0.8333, 0.1667, 0.116], ["N", 0.1667, 0.6667, 0.1303], ["N", 0.3333, 1.0, 0.1303], ["N", 0.1667, 0.1667, 0.1303], ["N", 0.3333, 0.5, 0.1303], ["N", 0.5, 0.8333, 0.1303], ["N", 0.5, 0.3333, 0.1303], ["N", 0.6667, 0.6667, 0.1303], ["N", 0.8333, 1.0, 0.1303], ["N", 0.6667, 0.1667, 0.1303], ["N", 0.8333, 0.5, 0.1303], ["N", 0.0, 0.8333, 0.1303], ["N", 1.0, 0.3333, 0.1303], ["Ga", 0.1667, 0.6667, 0.174], ["Ga", 0.3333, 1.0, 0.174], ["Ga", 0.1667, 0.1667, 0.174], ["Ga", 0.3333, 0.5, 0.174], ["Ga", 0.5, 0.8333, 0.174], ["Ga", 0.5, 0.3333, 0.174], ["Ga", 0.6667, 0.6667, 0.174], ["Ga", 0.8333, 1.0, 0.174], ["Ga", 0.6667, 0.1667, 0.174], ["Ga", 0.8333, 0.5, 0.174], ["Ga", 0.0, 0.8333, 0.174], ["Ga", 1.0, 0.3333, 0.174], ["N", 0.0, 0.5, 0.1883], ["N", 0.1667, 0.8333, 0.1883], ["N", 0.0, 0.0, 0.1883], ["N", 0.1667, 0.3333, 0.1883], ["N", 0.3333, 0.6667, 0.1883], ["N", 0.3333, 0.1667, 0.1883], ["N", 0.5, 0.5, 0.1883], ["N", 0.6667, 0.8333, 0.1883], ["N", 0.5, 0.0, 0.1883], ["N", 0.6667, 0.3333, 0.1883], ["N", 0.8333, 0.6667, 0.1883], ["N", 0.8333, 0.1667, 0.1883], ["Ga", 0.0, 0.5, 0.232], ["Ga", 0.1667, 0.8333, 0.232], ["Ga", 0.0, 0.0, 0.232], ["Ga", 0.1667, 0.3333, 0.232], ["Ga", 0.3333, 0.6667, 0.232], ["Ga", 0.3333, 0.1667, 0.232], ["Ga", 0.5, 0.5, 0.232], ["Ga", 0.6667, 0.8333, 0.232], ["Ga", 0.5, 0.0, 0.232], ["Ga", 0.6667, 0.3333, 0.232], ["Ga", 0.8333, 0.6667, 0.232], ["Ga", 0.8333, 0.1667, 0.232], ["N", 0.1667, 0.6667, 0.2463], ["N", 0.3333, 1.0, 0.2463], ["N", 0.1667, 0.1667, 0.2463], ["N", 0.3333, 0.5, 0.2463], ["N", 0.5, 0.8333, 0.2463], ["N", 0.5, 0.3333, 0.2463], ["N", 0.6667, 0.6667, 0.2463], ["N", 0.8333, 1.0, 0.2463], ["N", 0.6667, 0.1667, 0.2463], ["N", 0.8333, 0.5, 0.2463], ["N", 0.0, 0.8333, 0.2463], ["N", 1.0, 0.3333, 0.2463], ["H", 0.3333, 1.0, 0.269], ["H", 0.1667, 0.1667, 0.269], ["H", 0.3333, 0.5, 0.269], ["H", 0.5, 0.8333, 0.269], ["H", 0.6667, 0.6667, 0.269], ["H", 0.6667, 0.1667, 0.269], ["H", 0.8333, 0.5, 0.269], ["H", 0.0, 0.8333, 0.269], ["H", 1.0, 0.3333, 0.269], ["O", 0.9811, 0.3717, 0.9028], ["O", 0.3087, 0.4795, 0.9061], ["O", 0.1881, 0.8358, 0.6668], ["Zr", 0.4998, 0.2307, 0.749], ["Zr", 0.44, 0.6223, 0.8738], ["Zr", 0.3615, 0.0565, 0.9345], ["O", 0.7508, 0.0078, 0.7787], ["N", 0.1132, 0.8271, 0.79], ["Zr", 0.9102, 0.074, 0.7397], ["O", 0.7008, 0.3674, 0.7246], ["N", 0.0947, 0.692, 0.8461], ["O", 0.426, 0.9417, 0.9044], ["Zr", 0.8322, 0.3491, 0.7553], ["Zr", 0.7573, 0.3785, 0.819], ["N", 0.4736, 0.9038, 0.7933], ["O", 0.8003, 0.5483, 0.8501], ["O", 0.6454, 0.3154, 0.6663], ["Zr", 0.9449, 0.7302, 0.8203], ["O", 0.9124, 0.3772, 0.8456], ["N", 0.5971, 0.7886, 0.9018], ["O", 0.0259, 0.2084, 0.8452], ["O", 0.7612, 0.4218, 0.9031], ["O", 0.8314, 0.212, 0.7242], ["N", 0.8752, 0.5354, 0.7869], ["Zr", 0.5862, 0.3965, 0.8778], ["O", 0.8668, 0.6903, 0.738], ["N", 0.5182, 0.0425, 0.958], ["Zr", 0.0189, 0.1501, 0.9335], ["Zr", 0.0051, 0.3396, 0.6914], ["Zr", 0.5564, 0.9139, 0.7471], ["O", 0.4766, 0.4782, 0.6692], ["O", 0.9816, 0.9332, 0.6674], ["O", 0.5627, 0.7137, 0.7716], ["Zr", 0.6631, 0.6877, 0.9346], ["N", 0.1702, 0.3455, 0.9535], ["O", 0.85, 0.1692, 0.9569], ["Zr", 0.9572, 0.5364, 0.874], ["Zr", 0.5073, 0.0802, 0.8158], ["Zr", 0.2831, 0.3141, 0.6975], ["N", 0.7157, 0.906, 0.7214], ["O", 0.5122, 0.5182, 0.9598], ["O", 0.0013, 0.9879, 0.9569], ["Zr", 0.7831, 0.8569, 0.8734], ["O", 0.7851, 0.7486, 0.7999], ["Zr", 0.159, 0.9746, 0.6954], ["N", 0.6684, 0.2417, 0.7829], ["O", 0.276, 0.6649, 0.8894], ["O", 0.1517, 0.8061, 0.7222], ["O", 0.5572, 0.526, 0.9039], ["O", 0.0598, 0.6685, 0.9108], ["N", 0.2828, 0.1506, 0.6724], ["O", 0.1862, 0.876, 0.9593], ["Zr", 0.1852, 0.535, 0.9288], ["O", 0.7704, 0.9871, 0.8391], ["O", 0.3458, 0.9384, 0.8422], ["O", 0.656, 0.8432, 0.9592], ["Zr", 0.6105, 0.8149, 0.8101], ["O", 0.6822, 0.16, 0.8404], ["O", 0.3279, 0.5068, 0.7204], ["O", 0.2724, 0.0929, 0.7376], ["O", 0.3984, 0.6943, 0.8331], ["Zr", 0.5939, 0.9569, 0.9267], ["Zr", 0.6621, 0.1599, 0.6896], ["O", 0.9755, 0.3038, 0.7769], ["Zr", 0.1789, 0.0338, 0.7784], ["Zr", 0.1061, 0.0973, 0.8655], ["Zr", 0.2452, 0.8277, 0.8796], ["Zr", 0.8272, 0.3229, 0.9316], ["O", 0.4516, 0.2423, 0.904], ["O", 0.972, 0.8923, 0.8508], ["O", 0.2786, 0.3832, 0.7867], ["O", 0.0479, 0.5237, 0.6687], ["Zr", 0.4922, 0.6876, 0.6975], ["Zr", 0.6889, 0.6242, 0.7644], ["O", 0.5566, 0.4283, 0.7799], ["O", 0.3095, 0.6662, 0.9583], ["O", 0.5546, 0.3014, 0.8364], ["N", 0.8413, 0.1975, 0.6676], ["Zr", 0.2113, 0.6983, 0.6939], ["N", 0.399, 0.7779, 0.7204], ["N", 0.0206, 0.0707, 0.7798], ["O", 0.4639, 0.3458, 0.7194], ["O", 0.5402, 0.0836, 0.7305], ["O", 0.9923, 0.9612, 0.722], ["O", 0.1839, 0.1993, 0.9048], ["O", 0.0426, 0.5079, 0.7286], ["O", 0.1888, 0.6164, 0.7775], ["Zr", 0.2712, 0.7517, 0.8111], ["O", 0.6596, 0.793, 0.6671], ["O", 0.8361, 0.6856, 0.9597], ["N", 0.9088, 0.0555, 0.8937], ["O", 0.4316, 0.4385, 0.8529], ["O", 0.2285, 0.1489, 0.8286], ["Zr", 0.1894, 0.4409, 0.7556], ["O", 0.7964, 0.6344, 0.67], ["Zr", 0.013, 0.8051, 0.9322], ["Zr", 0.0345, 0.6754, 0.7554], ["Zr", 0.3943, 0.338, 0.8136], ["O", 0.1628, 0.3423, 0.6658], ["O", 0.3924, 0.1529, 0.7898], ["Zr", 0.3637, 0.3538, 0.9303], ["O", 0.5251, 0.007, 0.6664], ["O", 0.6328, 0.6272, 0.7174], ["O", 0.6285, 0.7103, 0.8471], ["O", 0.7175, 0.1438, 0.9051], ["O", 0.1726, 0.9467, 0.9021], ["O", 0.9777, 0.4738, 0.9582], ["O", 0.8401, 0.7624, 0.9064], ["Zr", 0.8424, 0.1782, 0.8675], ["Zr", 0.6378, 0.4657, 0.6923], ["N", 0.3449, 0.2, 0.9594], ["Zr", 0.9216, 0.1363, 0.8045], ["Zr", 0.8171, 0.811, 0.6984], ["N", 0.1003, 0.2642, 0.7236], ["O", 0.345, 0.6681, 0.6658]]}, "definitions": "The barrier for holes is the channel's valence edge less the insulator's, and that for electrons is the insulator's conduction edge less the channel's. By our own rule, the glass's valence edge passes over one filled level for every 20 anions, which in oxides usually puts it 0.2 to 0.7 eV under the highest, and with nitrogen can put it further. Its conduction edge passes over up to as many empty levels that are spread over fewer than ten atoms.", "run_times": ["r²SCAN and HSE06 on the channel's crystal (4 atoms): 11 s on 16 vCPUs (Intel Xeon).", "melt, quench and vibrations of the glass with PET-MAD, 6 runs (101 atoms): 2,112 to 2,162 s each on 4 vCPUs (AMD EPYC).", "r²SCAN relaxation of the glass in the DFT code, 6 runs (101 atoms): 88 to 740 s each on 16 vCPUs (AMD EPYC).", "levels of the glass in the DFT code, once with HSE06 and twice with dielectric-dependent PBE0, 6 runs (101 atoms): 194 to 850 s each on 16 vCPUs (AMD EPYC, Intel Xeon).", "melt and quench of the insulator on the channel with PET-MAD, 10 runs (283 atoms): 1,457 to 4,417 s each on 16 vCPUs (AMD EPYC).", "r²SCAN relaxation of the stack in the DFT code, 10 runs (373 atoms): 389 to 956 s each on 16 vCPUs (AMD EPYC, Intel Xeon)."]}